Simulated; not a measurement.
{"formula": "Pd2AuAl", "space_group": "P4/mmm", "property": "relaxed structure and formation energy", "method": {"name": "r²SCAN", "program": "dft", "known_error": "On alloys and other crystals with few anions or none in our tests, it missed measured formation enthalpies by 0.05 eV per atom and volumes by 1.5% on average. Its competing phases and elements may have used any of our builds. Put on one zero, their energies agreed within 0.13 meV per atom in nine of ten, but about one magnetic run in fifty ended in another state."}, "notes": ["A learned potential took the relaxation's first steps, and DFT finished it. No distortion of lower symmetry was looked for, except any that an order of spins or orbitals brings, so the crystal may be unstable against one.", "The values with spin–orbit coupling rest on a further run, with no atom moved. All the others leave it out.", "The hull is built from a list of measured and predicted phases of these elements, in the same method. Most of those were relaxed by a learned potential and then loosely by DFT, which in a few left the potential's cell as it was.", "In our tests the cohesive energies of 22 transition metals missed by 0.4 eV per atom on average, and a compound carries its elements' errors in proportion.", "The states at the Fermi level are averaged over about 0.1 eV.", "The formation energy is relative to fcc Pd (ferromagnetic in r²SCAN, unlike the real metal; the moments lower that metal by about 10 meV per Pd atom), fcc Au and fcc Al."], "structure": {"cell": {"a": 2.931, "c": 7.037}, "sites": [["Pd", "2g", 0, 0, 0.2842], ["Au", "1c", 0.5, 0.5, 0], ["Al", "1d", 0.5, 0.5, 0.5]], "relaxed_in": "r²SCAN", "before_relaxation": {"source": "a calculated one from the Alexandria database", "space_group": "P4/mmm", "cell": {"a": 2.967, "c": 7.068}, "sites": [["Pd", "2g", 0, 0, 0.2846], ["Au", "1c", 0.5, 0.5, 0], ["Al", "1d", 0.5, 0.5, 0.5]]}}, "values": {"formation_energy_eV_per_atom": -0.635, "energy_above_hull_meV_per_atom": 0, "cohesive_energy_eV_per_atom": 4.44, "band_gap_eV": 0.0, "states_at_fermi_level_per_eV_per_atom": 0.3, "unenhanced_sommerfeld_coefficient_mJ_per_K2_per_mol_of_atoms": 0.72, "density_g_per_cm3": 11.99, "volume_Å3_per_atom": 15.12, "magnetic_order": "none", "formation_energy_with_spin_orbit_eV_per_atom": -0.631, "band_gap_with_spin_orbit_eV": 0.0, "states_at_fermi_level_with_spin_orbit_per_eV_per_atom": 0.31, "dimensions_of_bonding": 3, "is_polar": false, "nearest_neighbours_Å": {"Pd–Al": 2.57, "Pd–Au": 2.88}, "neighbours": {"Pd": "4 Al at 2.57 Å, 4 Au at 2.88 Å and 5 Pd (4 at 2.93 and 1 at 3.04 Å)", "Au": "8 Pd at 2.88 Å and 4 Au at 2.93 Å [cuboctahedron]", "Al": "8 Pd at 2.57 Å and 4 Al at 2.93 Å [distorted cuboctahedron]"}, "shortest_distances_of_other_pairs_Å": {"Au–Al": 3.52}, "lowest_mixture_of_other_formulas": [{"formula": "Pd2Au2Al", "space_group": "I4/mmm", "share_of_atoms": 0.625, "formation_energy_eV_per_atom": -0.509, "structure_is_from": "Alexandria"}, {"formula": "Pd2Al", "space_group": "Pnma", "share_of_atoms": 0.375, "formation_energy_eV_per_atom": -0.828, "structure_is_from": "the Materials Project"}], "energy_above_that_mixture_meV_per_atom": -6}, "notes_on_the_results": {"notes": ["Learned potentials relaxed some other structures of this formula and put them higher, and DFT didn't calculate them. The nearest is in space group Fm-3m, and is estimated to lie about 100 meV per atom higher.", "The relaxed crystal is itself among the listed phases, one from Alexandria.", "No lower state came from starting with parallel spins."]}, "run_times": {"relaxation_and_ground_state": ["The learned potential PET-MAD, first guess at the structure, which DFT may not use (4 atoms): 16 s on 4 vCPUs (AMD EPYC).", "r²SCAN single point, 4 runs (4 atoms): from 6 s (144 k-points, spin-polarised) to 15 s (576 k-points, spin-polarised, light settings) on 4 vCPUs (Intel Xeon), summing to 38 s.", "r²SCAN relaxation, 2 runs (4 atoms): 17 s (600 k-points, 6 steps) and 17 s (3,468 k-points, 7 steps) on 4 vCPUs.", "r²SCAN single point with band energies (4 atoms, 726 k-points, bands at 325 k-points): 7 s on 4 vCPUs (AMD EPYC 9R45).", "r²SCAN single point with density of states (4 atoms, 2,250 k-points): 9 s on 4 vCPUs (Intel Xeon 6975P-C).", "r²SCAN+SOC single point with density of states (4 atoms, 2,250 k-points): 21 s on 4 vCPUs (AMD EPYC 9R45).", "Together these used 8.3 vCPU-minutes."]}}